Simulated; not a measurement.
{"formula": "Ca5MgZn2", "space_group": "I4/mcm", "property": "orbital make-up of the electronic states", "method": {"name": "r²SCAN, with Löwdin's projections of the states", "program": "our DFT code", "known_error": "In our tests on 61 crystals, our DFT code and VASP agreed within 0.05 eV on a centre and 1 point on a share nine times in ten, but another choice of orbitals often changes a share by 10 to 60% of itself, and typically moves a centre by 0.1 eV, or by 0.3 for an early metal's d and 0.7 for a metal's p."}, "notes": ["Our DFT code projects the states on free atoms' orbitals, made orthogonal by Löwdin's method, and our own script averages over energy, so counts and shares are approximate.", "A shell's centre is the mean energy of the middle 80% of its filled states, over all its element's atoms, and its marks are the means around their 10% and 90% points. Its count includes its share of the bonds, so a formally empty shell has one too.", "In our tests against measurement (in arXiv:1505.05245 and arXiv:2007.11150), r²SCAN put the d states of Zn and Cd 1.6 to 3.2 eV too high.", "Energies are from the Fermi level, and states are counted down to −17 eV. A shell may have gaps between its marks, so its centre is a mean and needn't be a level. Weight in a distant band can pull a mark far out, and the centre too.", "Densities of states are of both spins, and are converged to about 5%, except beside narrow peaks and in dips. Those at the Fermi level are averaged over about 0.1 eV, so beside a steep edge they take in its tail.", "The empty d shell of Ca is projected on for the shares, and not for the counts.", "The d shell of Ca is wide enough to take in part of the neighbours' states, so its weight at the Fermi level can be too high."], "caution": "Some of these results are doubtful; see the notes after them.", "values": {"filled_shells": {"Zn 3d": {"electrons_per_atom": 10.0, "centre_eV": -7.31, "lower_mark_eV": -7.5, "upper_mark_eV": -7.1}}, "states_at_the_fermi_level_per_eV_per_atom": 0.88, "mean_states_per_eV_per_atom_in_ranges_from_the_fermi_level": {"−1.5 to 0 eV": 0.6, "−0.3 to 0 eV": 0.76, "0 to 0.3 eV": 1.05, "0 to 1.5 eV": 0.92}, "shares_at_the_fermi_level_percent": {"Ca 3d": 55, "the rest": 45}, "states_at_the_fermi_level_per_eV_per_atom_of_its_element": {"Ca 3d": 0.77, "Zn 3d": 0.006}}, "structure": {"cell": {"a": 8.185, "c": 15.062}, "sites": [["Ca", "4c", 0, 0, 0], ["Ca", "16l", 0.1667, 0.6667, 0.1401], ["Mg", "4a", 0, 0, 0.25], ["Zn", "8h", 0.3833, 0.8833, 0]], "relaxed_in": "r²SCAN", "starting_structure": "a calculated one from the Alexandria database"}, "ground_state": {"method": "r²SCAN", "program": "our DFT code", "energy_above_hull_meV_per_atom": 5, "magnetic_order": "none"}, "notes_on_the_results": {"notes": ["Within 1.5 eV of the Fermi level the density of states, per eV and atom and averaged over about 0.1 eV, is highest (1.34) at the upper end of that range. Within 1.5 eV of the Fermi level it is lowest (0.40) at −1.20 eV.", "The rest of the states lies in shells that aren't named, such as most elements' outer s, or in no orbital, as between the atoms. At the Fermi level it is so large that the named shells are a poor description. Most metals' empty p shells aren't projected on, so their neighbours' counts and shares take in part of that weight."]}, "run_times": {"this_property": ["Our DFT code, r²SCAN single point with density of states, 2 runs (16 atoms, 5×5×5 k-mesh, 9×9×9 k-mesh for the density of states): 32 to 34 s each on 16 vCPUs (AMD EPYC).", "Of these, the runs added for the analysis of the shells (methods run: r²SCAN) used 9.1 vCPU-minutes.", "Of these, the runs added for the analysis of the Fermi level (methods run: r²SCAN) used 8.5 vCPU-minutes.", "A calculation may also rest on runs that weren't added for it."]}}